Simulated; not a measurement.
{"formula": "Ba2CoRuO6", "space_group": "C2/m", "property": "band gap", "method": {"name": "HSE06, without phonons or spin–orbit coupling", "program": "dft", "known_error": "In our tests on 44 magnetic insulators of 3d metals, HSE06 missed the measured gap, mostly an edge of absorption, by 0.7 eV on average, and was usually too wide."}, "notes": ["Whether the gap is direct is judged in the zone of the magnetic cell, which is twice as large as the crystal's primitive cell and folds its bands.", "An atomic sphere holds only a third to three quarters of a 4d or 5d ion's spin.", "The remaining notes are on the crystal's structure and ground state.", "r²SCAN+U can choose the wrong magnetic order, or give one to a crystal that really has none.", "With a U, an order of the d orbitals can distort a crystal far more than it really does."], "caution": "Some of these results are doubtful; see the notes after them.", "structure": {"cell": {"a": 9.806, "b": 5.789, "c": 10.046, "beta": 110.58}, "sites": [["Ba", "4i", 0.1262, 0, 0.3892], ["Ba", "4i", 0.2915, 0, 0.8604], ["Co", "2a", 0, 0, 0], ["Co", "2d", 0, 0.5, 0.5], ["Ru", "4i", 0.4041, 0, 0.2301], ["O", "4i", 0.1944, 0, 0.1229], ["O", "4i", 0.3969, 0, 0.6305], ["O", "8j", 0.0536, 0.2588, 0.88], ["O", "8j", 0.1218, 0.2772, 0.6292]], "relaxed_in": "r²SCAN+U (U = 2.3 eV on Co)", "starting_structure": "a guess, made by putting other elements into another crystal's structure, and relaxing or resizing it with learned potentials"}, "values": {"band_gap_eV": 2.29, "gap_type": "indirect, but nearly direct", "least_direct_gap_eV": 2.31, "sizes_of_the_largest_moments_within_atomic_spheres_μB": {"Co": 3.0, "Ru": 1.54, "O": 0.26}}, "ground_state": {"method": "r²SCAN+U", "program": "dft", "energy_above_hull_meV_per_atom": 0, "band_gap_eV": 0.87, "magnetic_order": "antiferromagnetic", "kind_of_order_is_decided_in_this_method": false}, "notes_on_the_results": {"notes": ["HSE06 can hold up moments and open a false gap in a compound of a 4d or 5d metal that is really a metal, as many ruthenates and molybdates are.", "The remaining notes are on the crystal's structure and ground state.", "The crystal's relaxation began in space group R-3m with 20 atoms in the primitive cell, and didn't keep that symmetry.", "The magnetic order is undecided, since the states that were compared may fill their orbitals differently.", "Against the structure on which the magnetic orders were first compared, the lowest one's relaxation strains the crystal by up to 2.3% and shifts atoms by up to 0.18 Å.", "The ground state leaves out spin–orbit coupling, which is strong on Ru, and can change or remove the moments, and with them the order and any gap."]}, "run_times": {"this_property": ["HSE06 single point with band energies (40 atoms, 18 k-points, bands at 6 k-points, spin-polarised): 92 s on 32 vCPUs (AMD EPYC)."]}}